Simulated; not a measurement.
{"formula": "CaNi9Si3", "space_group": "C2/m", "property": "orbital make-up of the electronic states", "method": {"name": "r²SCAN, with Löwdin's projections of the states", "program": "our DFT code", "known_error": "In our tests on 61 crystals, our DFT code and VASP agreed within 0.05 eV on a centre and 1 point on a share nine times in ten, but another choice of orbitals often changes a share by 10 to 60% of itself, and typically moves a centre by 0.1 eV, or by 0.3 for an early metal's d and 0.7 for a metal's p."}, "notes": ["Our DFT code projects the states on free atoms' orbitals, made orthogonal by Löwdin's method, and our own script averages over energy, so counts and shares are approximate.", "A shell's centre is the mean energy of the middle 80% of its filled states, over all its element's atoms, and its marks are the means around their 10% and 90% points. Its count includes its share of the bonds, so a formally empty shell has one too.", "Energies are from the Fermi level, and states are counted down to −12 eV, or −17 for Si 3p. A shell may have gaps between its marks, so its centre is a mean and needn't be a level. Weight in a distant band can pull a mark far out, and the centre too.", "Densities of states are of both spins, and are converged to about 5%, except beside narrow peaks and in dips. Those at the Fermi level are averaged over about 0.1 eV, so beside a steep edge they take in its tail.", "The rest of the states lies in shells that aren't named, such as most elements' outer s, or in no orbital, as between the atoms. Most metals' empty p shells aren't projected on, so their neighbours' counts and shares take in part of that weight.", "The empty d shell of Ca is projected on for the shares, and not for the counts.", "The d shell of Ca is wide enough to take in part of the neighbours' states, so its weight at the Fermi level can be too high."], "values": {"filled_shells": {"Ni 3d": {"electrons_per_atom": 8.9, "centre_eV": -2.02, "lower_mark_eV": -3.8, "upper_mark_eV": -0.6}, "Si 3p": {"electrons_per_atom": 3.2, "centre_eV": -4.95, "lower_mark_eV": -8.3, "upper_mark_eV": -1.9}}, "states_at_the_fermi_level_per_eV_per_atom": 0.53, "mean_states_per_eV_per_atom_in_ranges_from_the_fermi_level": {"−1.5 to 0 eV": 1.65, "−0.3 to 0 eV": 0.7, "0 to 0.3 eV": 0.59, "0 to 1.5 eV": 0.45}, "shares_at_the_fermi_level_percent": {"Ni 3d": 77, "Si 3p": 11, "Ca 3d": 2, "the rest": 11}, "states_at_the_fermi_level_per_eV_per_atom_of_its_element": {"Ca 3d": 0.12, "Ni 3d": 0.59, "Si 3p": 0.26}}, "structure": {"cell": {"a": 4.736, "b": 11.492, "c": 6.037, "beta": 111.32}, "sites": [["Ca", "2a", 0, 0, 0], ["Ni", "2c", 0, 0, 0.5], ["Ni", "8j", 0.104, 0.385, 0.2259], ["Ni", "8j", 0.1588, 0.1779, 0.3438], ["Si", "2d", 0, 0.5, 0.5], ["Si", "4e", 0.25, 0.25, 0]], "relaxed_in": "r²SCAN", "starting_structure": "a calculated one from the Alexandria database"}, "ground_state": {"method": "r²SCAN", "program": "our DFT code", "energy_above_hull_meV_per_atom": 73, "magnetic_order": "none"}, "notes_on_the_results": {"notes": ["Within 1.5 eV of the Fermi level the density of states, per eV and atom and averaged over about 0.1 eV, is highest (2.28) at −1.10 eV. Within 1.5 eV of the Fermi level it is lowest (0.28) at the upper end of that range."]}, "run_times": {"this_property": ["Our DFT code, r²SCAN single point with density of states, 2 runs (13 atoms, 567 k-points, 3,072-point k-mesh for the density of states): 81 s to 1.7 min each on 16 vCPUs (AMD EPYC).", "Of these, the runs added for the analysis of the shells (methods run: r²SCAN) used 22 vCPU-minutes.", "Of these, the runs added for the analysis of the Fermi level (methods run: r²SCAN) used 27 vCPU-minutes.", "A calculation may also rest on runs that weren't added for it."]}}